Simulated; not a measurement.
{"formula": "BiGaTi2S6", "space_group": "P2_1/m", "property": "relaxed structure and formation energy", "method": {"name": "r²SCAN", "program": "dft", "known_error": "On layered and molecular crystals in our tests, it missed measured formation enthalpies by 0.09 eV per atom on average, and without dispersion forces made volumes 4% too large. Its competing phases and elements may have used any of our builds. Put on one zero, their energies agreed within 0.13 meV per atom in nine of ten, but about one magnetic run in fifty ended in another state."}, "notes": ["A learned potential took the relaxation's first steps, and DFT finished it. No distortion of lower symmetry was looked for, except any that an order of spins or orbitals brings, so the crystal may be unstable against one.", "The values with spin–orbit coupling rest on a further run, with no atom moved and the spins started along c. All the others leave it out. In our tests on four compounds of Pb, formation energies lay 0.12 eV per atom below measured enthalpies on average without the coupling, and 0.03 below with it.", "The hull is built from a list of measured and predicted phases of these elements, in the same method. Most of those were relaxed by a learned potential and then loosely by DFT, which in a few left the potential's cell as it was.", "In our tests the cohesive energies of 22 transition metals missed by 0.4 eV per atom on average, and a compound carries its elements' errors in proportion.", "Without spin–orbit coupling, which lowers free atoms of Tl, Pb, Bi and Po, the cohesive energy is too high.", "A label such as Ti1 counts that element's sites, in the structure's order.", "Our list of phases has no other structure of this formula, so none was compared.", "r²SCAN can give a metal moments that are too large, or that the real one lacks, and can choose the wrong order."], "caution": "Some of these results are doubtful; see the notes after them.", "values": {"formation_energy_eV_per_atom": -1.086, "energy_above_hull_meV_per_atom": 64, "cohesive_energy_eV_per_atom": 4.31, "band_gap_eV": 0.0, "states_at_fermi_level_per_eV_per_atom": 0.14, "unenhanced_sommerfeld_coefficient_mJ_per_K2_per_mol_of_atoms": 0.34, "density_g_per_cm3": 4.36, "volume_Å3_per_atom": 21.56, "magnetic_order": "ferromagnetic", "kind_of_order_is_decided_in_this_method": false, "net_moment_μB_per_formula_unit": 2.0, "formation_energy_with_spin_orbit_eV_per_atom": -1.058, "band_gap_with_spin_orbit_eV": 0.0, "states_at_fermi_level_with_spin_orbit_per_eV_per_atom": 0.15, "dimensions_of_bonding": 2, "is_polar": false, "nearest_neighbours_Å": {"Ga–S": 2.25, "Ti–S": 2.39, "Bi–S": 2.62}, "neighbours": {"Bi": "7 S (3 at 2.62 to 2.64 and 4 at 3.19 to 3.29 Å) [BiS₃ trigonal pyramid; 1 more S at 3.66 Å]", "Ga": "4 S (1 at 2.25, 2 at 2.28 and 1 at 2.32 Å) [GaS₄ tetrahedron, angles 99 to 116°]", "Ti1": "6 S at 2.44 to 2.58 Å [TiS₆ octahedron, angles 86 to 97°]", "Ti2": "6 S at 2.39 to 2.64 Å and 2 Ti at 3.23 Å [TiS₆ octahedron, uneven bonds, angles 85 to 96°]", "S1": "1 Ti at 2.50 Å and 2 Bi at 2.62 Å", "S2": "2 Ga at 2.28 Å (106° apart) and 1 Ti at 2.64 Å", "S3": "1 Ga at 2.32 Å and 3 Ti (2 at 2.56 and 1 at 2.58 Å)", "S4": "1 Ga at 2.25 Å and 2 Ti at 2.44 Å", "S5": "3 Ti (1 at 2.39 and 2 at 2.46 Å) and 2 Bi at 3.29 Å", "S6": "2 Ti at 2.55 Å and 3 Bi (1 at 2.64 and 2 at 3.19 Å)"}, "shortest_distances_of_other_pairs_Å": {"Ga–Ti": 3.39, "Bi–Bi": 3.65, "Ga–Ga": 3.65, "Bi–Ti": 3.75}, "lowest_mixture_of_other_formulas": [{"formula": "TiS2", "space_group": "P-3m1", "share_of_atoms": 0.6, "formation_energy_eV_per_atom": -1.498, "structure_is_from": "the Materials Project"}, {"formula": "BiGa2S4", "space_group": "P4/nnc", "share_of_atoms": 0.35, "formation_energy_eV_per_atom": -0.716, "structure_is_from": "the Materials Project"}, {"formula": "Bi", "share_of_atoms": 0.05}], "energy_above_that_mixture_meV_per_atom": 64}, "structure": {"cell": {"a": 11.09, "b": 3.654, "c": 11.693, "beta": 114.47}, "sites": [["Bi", "2e", 0.0782, 0.25, 0.3639], ["Ga", "2e", 0.6564, 0.25, 0.8929], ["Ti", "2e", 0.2461, 0.25, 0.7699], ["Ti", "2e", 0.4577, 0.25, 0.3755], ["S", "2e", 0.0394, 0.25, 0.8064], ["S", "2e", 0.2509, 0.25, 0.1562], ["S", "2e", 0.4524, 0.25, 0.7212], ["S", "2e", 0.6523, 0.25, 0.0839], ["S", "2e", 0.6541, 0.25, 0.5662], ["S", "2e", 0.8552, 0.25, 0.3943]], "relaxed_in": "r²SCAN", "before_relaxation": {"source": "a calculated one from the Open Quantum Materials Database", "space_group": "P2_1/m", "cell": {"a": 11.029, "b": 3.604, "c": 11.751, "beta": 114.58}, "sites": [["Bi", "2e", 0.0861, 0.25, 0.3679], ["Ga", "2e", 0.6541, 0.25, 0.8917], ["Ti", "2e", 0.2428, 0.25, 0.7682], ["Ti", "2e", 0.4562, 0.25, 0.3764], ["S", "2e", 0.0414, 0.25, 0.8067], ["S", "2e", 0.2497, 0.25, 0.1595], ["S", "2e", 0.4495, 0.25, 0.7173], ["S", "2e", 0.6501, 0.25, 0.0848], ["S", "2e", 0.656, 0.25, 0.5637], ["S", "2e", 0.8541, 0.25, 0.3937]]}}, "notes_on_the_results": {"notes": ["The states at the Fermi level are averaged over about 0.1 eV. Its bands overlap so little that this average may be what gives it most of them, so they and the Sommerfeld coefficient are only rough.", "Through its 7 S, Bi shares faces with 2 Bi, edges with 2 Bi and 4 Ti, and corners with 6 Ti. Through its 4 S, Ga shares edges with 2 Ti, and corners with 2 Ga (Ga–S–Ga 106°) and 3 Ti. Through its 6 S, Ti1 shares edges with 3 Bi and 2 Ti, and corners with 2 Bi, 3 Ga and 2 Ti (Ti–S–Ti 130°). Through its 6 S, Ti2 shares edges with 1 Bi, 2 Ga and 4 Ti, and corners with 4 Bi and 2 Ti (Ti–S–Ti 130°).", "The strongest bonds, judged by their lengths, form layers, and the shortest contact between those is Bi–S at 3.19 Å. The longer bonds between the layers would make it count as three-dimensional if all were about 0.1 Å shorter, so calling it layered says little about how firmly the layers hold.", "The formation energy is relative to rhombohedral Bi, α-Ga, ω-Ti (lower in r²SCAN than its usual form) and orthorhombic S₈.", "The magnetic order is undecided, since the lowest states are too close to rank with confidence.", "It has no gap, as the valence and conduction bands overlap, by at least 0.10 eV.", "With spin–orbit coupling it has no gap, as the valence and conduction bands, of both spins together, overlap by at least 0.10 eV. Without it there is none, as they overlap by at least 0.10 eV. The two overlaps come from different k-points, so a change in them needn't all be the coupling's.", "Its bands, in r²SCAN, touch or overlap only slightly, and that functional can close a real gap."]}, "run_times": {"relaxation_and_ground_state": ["The learned potential PET-MAD, first guess at the structure, which DFT may not use (20 atoms): 10 s on 4 vCPUs (AMD EPYC).", "r²SCAN single point, 23 runs: from 11 s (20 atoms, 32 k-points, spin-polarised) to 2.3 min (80 atoms, 36 k-points, spin-polarised, light settings) on 16 vCPUs (AMD EPYC), summing to 11 min.", "r²SCAN relaxation, 9 runs (spin-polarised): from 31 s (20 atoms, 210 k-points, 2 steps) to 8.0 min (80 atoms, 18 k-points, 7 steps) on 16 vCPUs (AMD EPYC), summing to 22 min.", "r²SCAN single point, 4 runs (spin-polarised, light settings): from 87 s (40 atoms, 60 k-points) to 2.4 min (20 atoms, 120 k-points) on 16 vCPUs (AMD EPYC), summing to 7.0 min.", "r²SCAN single point with band energies, 5 runs (20 atoms, 256 k-points, spin-polarised): from 36 s (bands at 15 k-points) to 60 s (bands at 191 k-points) on 16 vCPUs (AMD EPYC), summing to 4.2 min.", "r²SCAN single point with density of states (20 atoms, 48 k-points, 384-point k-mesh for the density of states, spin-polarised): 53 s on 16 vCPUs (AMD EPYC).", "r²SCAN+SOC single point with density of states (20 atoms, 48 k-points, 384-point k-mesh for the density of states): 90 s on 16 vCPUs (AMD EPYC).", "r²SCAN+SOC single point with band energies (20 atoms, 48 k-points, bands at 20 k-points): 55 s on 16 vCPUs (AMD EPYC).", "Together these used 13 vCPU-hours."]}}